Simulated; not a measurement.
{"formula": "Y2PdSb2", "space_group": "P6_3mc", "property": "plasma frequency and Fermi velocity", "method": {"name": "r²SCAN+rVV10", "program": "The DFT code and BoltzTraP2 26.3.1", "known_error": "In our tests on 28 metals, its plasma frequencies missed the measured ones by 13% in the median and were mostly too high, most of all in the magnets Fe and FeSn, at 1.7 and 2.6 times the measured."}, "notes": ["BoltzTraP2 interpolated the bands from 425 irreducible k-points. The sums over the Fermi surface are at 300 K, without spin–orbit coupling. The plasma frequency is Drude's, unscreened. All electrons are taken to have one mean free path λ, which isn't calculated. Correlations that make electrons heavier are left out."], "caution": "Some of these results are doubtful; see the notes after them.", "structure": {"cell": {"a": 4.513, "c": 14.301}, "sites": [["Y", "2b", "1/3", "2/3", 0], ["Y", "2b", "1/3", "2/3", 0.264], ["Pd", "2a", 0, 0, 0.0955], ["Sb", "2a", 0, 0, 0.3877], ["Sb", "2b", "1/3", "2/3", 0.6442]], "relaxed_in": "r²SCAN+rVV10", "starting_structure": "a calculated one, made by putting other elements into a structure from the Materials Project or the Crystallography Open Database and relaxing it with the learned potential PET-OMat"}, "values": {"plasma_frequency_eV": 0.86, "rms_fermi_velocity_1e5_m_per_s": 2.9, "resistivity_times_mean_free_path_1e-16_ohm_m2": 256, "lowest_plasma_frequency_eV": 0.78, "highest_plasma_frequency_eV": 0.9, "resistivity_times_mean_free_path_along_best_axis_1e-16_ohm_m2": 231, "resistivity_times_mean_free_path_along_worst_axis_1e-16_ohm_m2": 325}, "ground_state": {"method": "r²SCAN+rVV10", "program": "dft", "energy_above_hull_meV_per_atom": 42, "magnetic_order": "none"}, "notes_on_the_results": {"notes": ["The plasma frequency is 0.90 eV in the ab plane and 0.78 along c, with a root mean square of 0.86. On their own k-mesh, these sums have 0.086 states per eV and atom at the Fermi level.", "The resistivity times λ is 231 × 10⁻¹⁶ Ω m² in the ab plane and 325 along c, with a harmonic mean of 256.", "In this method it has few carriers, whose number rests on a slight overlap of the bands, so these figures are only rough."]}, "run_times": {"this_property": ["r²SCAN+rVV10 single point with band energies, 7 runs (10 atoms, 243 k-points): from 11 s (bands at 42 k-points) to 40 s (bands at 320 k-points) on 16 vCPUs (AMD EPYC), summing to 3.3 min.", "BoltzTraP2, band interpolation and Boltzmann transport, 4 runs (10 atoms): from 2 s (6 bands, 42 irreducible k-points) to 4 s (6 bands, 425 irreducible k-points) on 4 vCPUs (AMD EPYC), summing to 11 s.", "Together these used 54 vCPU-minutes."]}}